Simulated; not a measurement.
{"formula": "Ca2Ge3O8", "space_group": "C2/m", "property": "point defect", "of": {"defect": "interstitial Ca"}, "method": {"name": "HSE06 supercell at one k-point, with the atoms held where r²SCAN left them after a search in PBEsol, and corrected for its size", "program": "VASP 6.6.1, with our DFT code for the band gap and the permittivities, and pydefect 0.10.1 for the correction"}, "notes": ["Charges from +2 to 0 were calculated, in a supercell of 78 atoms whose images lie 9.8 Å apart. There, at one mean-value k-point, away from Γ, VASP relaxed seven defect structures with PBEsol, and then, with r²SCAN, the best at each charge that the defect held. A relaxation stops, often at its first step in the second functional, once it is predicted to gain under 4 meV more in the first or 8 meV in the second, and that gain is counted. One that runs out of steps may have up to 50 meV left. The size correction (after Kumagai and Oba) uses a static permittivity of 8.2 to 12.4 by axis.", "Only its likeliest places were calculated, so a lower one may have been missed. Only the nearest neighbours are listed, so longer bonds may be left out.", "The remaining notes are on the crystal's structure and ground state.", "The gap in r²SCAN is typically 20 to 30% too narrow, by our tests."], "caution": "Some of these results are doubtful; see the notes after them.", "values": {"host_band_gap_eV": 5.06, "stable_charges": null, "transition_levels": [{"charges": "+2/+1", "above_valence_band_eV": null, "below_conduction_band_eV": null}, {"charges": "+1/0", "above_valence_band_eV": null, "below_conduction_band_eV": null}]}, "structure": {"cell": {"a": 11.143, "b": 5.88, "c": 4.92, "beta": 110.17}, "sites": [["Ca", "4i", 0.2771, 0, 0.8354], ["Ge", "2a", 0, 0, 0], ["Ge", "4h", 0, 0.2642, 0.5], ["O", "4i", 0.0972, 0, 0.4031], ["O", "4i", 0.3948, 0, 0.5387], ["O", "8j", 0.0983, 0.2205, 0.8899]], "relaxed_in": "r²SCAN", "starting_structure": "a calculated one from the Open Quantum Materials Database"}, "ground_state": {"method": "r²SCAN", "program": "our DFT code", "energy_above_hull_meV_per_atom": 18, "magnetic_order": "none"}, "notes_on_the_results": {"notes": ["VASP then ran HSE06 on two of the defect's structures and on the perfect cell, with the atoms held. Those are the states that were stable in r²SCAN or might become so, and the hybrid hasn't tested any other charge. The valence-band top is the perfect cell's highest level, moved by r²SCAN's step from its k-point to the true top, and the gap of 5.1 eV is HSE06's by our DFT code.", "As the Fermi level rises through the gap, the defect's charge seems to go from +2 to +1, then 0. (+2/+1) isn't settled: at a charge of +1, the study in r²SCAN, with self-interaction taken out, traps its electron, and the hybrid binds it less than that study does, and by under 0.6 eV if at all, on a structure from that study. (+1/0) isn't settled: at a charge of +1, the study in r²SCAN, with self-interaction taken out, traps its electron, and the hybrid binds it less than that study does, and by under 0.6 eV if at all, on a structure from that study. It isn't known whether the defect can turn negative.", "Counting from the valence-band top, the study from r²SCAN's energies, in the same gap, has (+2/+1) at 4.15 eV; (+1/0) not settled. That study's energy at a charge of +1 isn't plain r²SCAN's, whose self-interaction tends to spread a carrier. The trapped electron's energy is taken from its orbital, as calculated in the same structure without that carrier. Not all of that study's levels are settled.", "At a charge of +2, it has 6 O at 2.18 to 2.44 Å, and one Ca atom has moved 1.5 Å away from it.", "With self-interaction taken out, the study in r²SCAN traps an electron 0.90 eV from the conduction-band bottom, at a charge of +1. Methods can differ by half an eV or more on such a carrier, even on one structure.", "These further numbers aren't settled. A state at a charge of +1 isn't counted, since a carrier is bound less than in r²SCAN with its self-interaction taken out. If it is counted, then by HSE06's own states, at +2 and +1, (+2/+1) lies 0.23 eV below the conduction-band bottom.", "HSE06 often makes so wide a gap too narrow, by a few tenths of an eV or, in the widest, by over 2 eV, so levels may lie further from one edge or both than is given, and one just inside the true gap may be missed."], "on_the_method": {"known_error": "This sort of defect wasn't checked systematically, but donors' levels deeper than 0.1 eV were 0.3 eV from measured ones on average, and anion vacancies' 0.5 eV."}}, "run_times": {"this_property": ["Our DFT code, r²SCAN single point (13 atoms, 60 k-points): 5 s on 4 vCPUs (Intel Xeon).", "Our DFT code, HSE06 single point with band energies (13 atoms, 32 k-points, bands at 4 k-points): 42 s on 16 vCPUs (AMD EPYC).", "Our DFT code, r²SCAN single point with band energies (13 atoms, 135 k-points, bands at 4 k-points): 11 s on 4 vCPUs (AMD EPYC).", "Our DFT code, r²SCAN DFPT Γ-point phonons, permittivity and Born charges with their ground state (13 atoms, 60 k-points, further k-points of its own for the field's response): 46 s on 4 vCPUs (Intel Xeon 6975P-C).", "pydefect, finite-size charge corrections, 13 runs: 2 to 4 s each on 4 vCPUs (AMD EPYC), summing to 35 s.", "Its runs, timed or not, include those on the perfect crystal, and the semilocal search for the defect's structures."]}}